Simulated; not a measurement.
{"formula": "SrY4Al5", "space_group": "P4/mmm", "property": "relaxed structure and formation energy", "method": {"name": "r²SCAN", "program": "dft", "known_error": "On alloys and other crystals with few anions or none in our tests, it missed measured formation enthalpies by 0.05 eV per atom and volumes by 1.5% on average. Its competing phases and elements may have used any of our builds. Put on one zero, their energies agreed within 0.13 meV per atom in nine of ten, but about one magnetic run in fifty ended in another state."}, "notes": ["A learned potential took the relaxation's first steps, and DFT finished it. No distortion of lower symmetry was looked for, except any that an order of spins or orbitals brings, so the crystal may be unstable against one.", "The hull is built from a list of measured and predicted phases of these elements, in the same method. Most of those were relaxed by a learned potential and then loosely by DFT, which in a few left the potential's cell as it was.", "In our tests the cohesive energies of 22 transition metals missed by 0.4 eV per atom on average, and a compound carries its elements' errors in proportion.", "The states at the Fermi level are averaged over about 0.1 eV.", "A label such as Y1 counts that element's sites, in the structure's order.", "The formation energy is relative to fcc Sr (ferromagnetic in r²SCAN, unlike the real metal; the moments lower that metal by about 8 meV per Sr atom), hcp Y (ferromagnetic in r²SCAN, unlike the real metal; the moments lower that metal by about 40 meV per Y atom) and fcc Al.", "Our list of phases has no other structure of this formula, so none was compared."], "values": {"formation_energy_eV_per_atom": -0.366, "energy_above_hull_meV_per_atom": 95, "cohesive_energy_eV_per_atom": 3.99, "band_gap_eV": 0.0, "states_at_fermi_level_per_eV_per_atom": 0.4, "unenhanced_sommerfeld_coefficient_mJ_per_K2_per_mol_of_atoms": 0.95, "density_g_per_cm3": 3.89, "volume_Å3_per_atom": 24.65, "magnetic_order": "none", "dimensions_of_bonding": 3, "is_polar": false, "nearest_neighbours_Å": {"Y–Al": 3.1, "Sr–Al": 3.39}, "neighbours": {"Sr": "8 Al at 3.39 Å and 4 Sr at 3.66 Å", "Y1": "8 Al (4 at 3.10 and 4 at 3.14 Å) and 5 Y (1 at 3.55 and 4 at 3.66 Å)", "Y2": "8 Al at 3.13 Å and 6 Y (1 at 3.54, 1 at 3.55 and 4 at 3.66 Å)", "Al1": "8 Y at 3.13 Å", "Al2": "4 Y at 3.10 Å and 4 Sr at 3.39 Å", "Al3": "8 Y (4 at 3.13 and 4 at 3.14 Å)"}, "shortest_distances_of_other_pairs_Å": {"Al–Al": 3.48, "Sr–Y": 3.9}, "lowest_mixture_of_other_formulas": [{"formula": "YAl", "space_group": "Pbcm", "share_of_atoms": 0.6, "formation_energy_eV_per_atom": -0.479, "structure_is_by_analogy": true}, {"formula": "YAl2", "space_group": "Fd-3m", "share_of_atoms": 0.3, "formation_energy_eV_per_atom": -0.581, "structure_is_from": "the Materials Project"}, {"formula": "Sr", "share_of_atoms": 0.1}], "energy_above_that_mixture_meV_per_atom": 95}, "structure": {"cell": {"a": 3.657, "c": 18.437}, "sites": [["Sr", "1a", 0, 0, 0], ["Y", "2g", 0, 0, 0.2114], ["Y", "2g", 0, 0, 0.4041], ["Al", "1d", 0.5, 0.5, 0.5], ["Al", "2h", 0.5, 0.5, 0.1192], ["Al", "2h", 0.5, 0.5, 0.3081]], "relaxed_in": "r²SCAN", "before_relaxation": {"source": "a guess, made by putting other elements into a known structure and scaling its cell", "space_group": "P4/mmm", "cell": {"a": 3.64, "c": 18.359}, "sites": [["Sr", "1a", 0, 0, 0], ["Y", "2g", 0, 0, 0.2101], ["Y", "2g", 0, 0, 0.4039], ["Al", "1d", 0.5, 0.5, 0.5], ["Al", "2h", 0.5, 0.5, 0.118], ["Al", "2h", 0.5, 0.5, 0.3082]]}}, "notes_on_the_results": {"notes": ["No lower state came from starting with parallel or opposed spins."]}, "run_times": {"relaxation_and_ground_state": ["The learned potential PET-MAD, first guess at the structure, which DFT may not use (10 atoms): 14 s on 4 vCPUs (AMD EPYC).", "r²SCAN single point, 11 runs: from 7 s (10 atoms, 128 k-points, light settings) to 16 s (10 atoms, 128 k-points, spin-polarised, light settings) on 4 vCPUs (AMD EPYC), summing to 2.2 min.", "r²SCAN relaxation (10 atoms, 144 k-points, 4 steps): 15 s on 4 vCPUs (AMD EPYC).", "r²SCAN single point with band energies (10 atoms, 256 k-points, bands at 124 k-points): 6 s on 16 vCPUs (Intel Xeon).", "Together these used 12 vCPU-minutes."]}}